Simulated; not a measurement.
{"formula": "Sr2PuHfO6", "space_group": "C2/m", "property": "magnetic ground state among collinear orders", "method": {"name": "r²SCAN", "program": "dft", "known_error": "On compounds of Ce, Yb and the actinides in our tests, it told rightly whether a magnet has a net moment or is an antiferromagnet in 29 of 41, and gave moments to 30 of 43 that have no magnetic order."}, "notes": ["The moments are spins alone, and a site's is that within a sphere whose radius is about 0.4 of its atom's shortest bond.", "The values with spin–orbit coupling rest on a further run, with no atom moved and the spins started along c. All the others leave it out. A small change in an actinide's spin doesn't show that the coupling matters little.", "A partly filled 5f shell has several states in r²SCAN, and a calculation can end in one that is up to 0.1 eV per atom above the lowest, with another gap and another ranking of the magnetic orders.", "The moments on plutonium are the spins alone, without the orbital moment, which opposes the spin and is usually as large or larger. The real moments on plutonium, and their order, may be quite different, or they may vanish.", "r²SCAN puts the filled 5f levels of plutonium too high and the empty ones too low, so the real gap may be much wider than r²SCAN's, as it was by 1.5 to 2 eV in our tests of three dioxides."], "caution": "Some of these results are doubtful; see the notes after them.", "values": {"magnetic_order": "ferromagnetic", "kind_of_order_is_decided_in_this_method": false, "net_moment_μB_per_formula_unit": 4.0, "magnetisation_T": 0.32, "site_moments_μB": {"Pu": 3.54}, "with_spin_orbit": {"sizes_of_spin_moments_μB": {"Pu": 3.37}, "net_spin_moment_μB_per_formula_unit": 3.84}, "without_it_on_the_same_k_points": {"sizes_of_spin_moments_μB": {"Pu": 3.54}, "net_spin_moment_μB_per_formula_unit": 4.0}, "list_of_orders": [{"order": "parallel spins", "energy_meV_per_magnetic_atom": 0}, {"order": "spins opposed in all of the Pu–Pu pairs at 5.89 Å and 1/3 at 5.96 Å", "energy_meV_per_magnetic_atom": 0.0}, {"order": "spins opposed in half of the Pu–Pu pairs at 5.89 Å and 2/3 at 5.96 Å", "energy_meV_per_magnetic_atom": 0.0}, {"order": "spins opposed in none of the Pu–Pu pairs at 5.89 Å and all at 5.96 Å", "energy_meV_per_magnetic_atom": 0.3}]}, "structure": {"cell": {"a": 10.177, "b": 5.917, "c": 5.959, "beta": 124.83}, "sites": [["Sr", "4i", 0.247, 0, 0.73], ["Pu", "2a", 0, 0, 0], ["Hf", "2d", 0, 0.5, 0.5], ["O", "4i", 0.259, 0, 0.1635], ["O", "8j", 0.0555, 0.2551, 0.3156]], "relaxed_in": "r²SCAN", "starting_structure": "a calculated one from the Open Quantum Materials Database"}, "ground_state": {"method": "r²SCAN", "program": "dft", "energy_above_hull_meV_per_atom": 39}, "notes_on_the_results": {"notes": ["By their coarse meshes of k-points, the list's energies can be several meV off.", "The lowest orders that were compared lie within 1 meV per magnetic atom of each other, so in this method the crystal would order only below about 10 K, if at all, unless other pairs of spins couple more strongly.", "The magnetic order is undecided, since the lowest states are too close to rank with confidence. One of them has opposed spins and no net moment, and the values are for another.", "This is the lowest state found from six collinear starts. The list's distances and energies, per Pu, are from rougher runs with fewer k-points, on the structure relaxed from parallel spins. With the full k-points, and relaxed only where that promised a gain, the best other state lies within 0.1 meV per Pu of it. The gap depends on the order: in r²SCAN and on the same k-points, another state, with opposed spins and no net moment, has a gap that is 0.16 eV wider. The list leaves out further states, from +0.3 up."]}}